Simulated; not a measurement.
{"formula": "AgCd2AlS4", "space_group": "I-42m", "property": "surface energy and band edges", "of": {"face": "(1 1 0)", "terminations": ["AgAlS2, with S at 1.87 Å beneath it as cut", "S, with 2 Cd at 0.19 Å beneath it as cut"]}, "method": {"name": "r²SCAN on a slab, with HSE06 for the band edges that are marked so", "program": "dft", "known_error": "In our tests on ten faces, ionisation energies were on average 0.4 eV off in HSE06 and 0.8 in r²SCAN, and up to 1.1 and 1.7 too low (MgO), and seven faces' affinities 0.3 and 0.4 eV off on average, and up to 0.9 and 1.2; the surface energy is untested."}, "notes": ["The cut breaks 4.4 Cd–S (2.54 Å), 2.2 Ag–S (2.58 Å) and 2.2 Al–S (2.26 Å) bonds per nm², for the two new faces together.", "The slab's two sides differ, so its energy and stress are their means, and any pair of numbers is in the order of the terminations.", "The slab is bare and stoichiometric. A learned potential (PET-OMat) chose its cut and starting positions, from which r²SCAN relaxed it, with its middle held. A reconstruction may have been missed.", "The remaining notes are on the crystal's structure and ground state.", "r²SCAN puts Cu's and Ag's filled d levels too high, so such a compound's gap is typically 0.6 to 1.1 eV too narrow, and can close."], "structure": {"cell": {"a": 5.818, "c": 10.997}, "sites": [["Ag", "2a", 0, 0, 0], ["Cd", "4d", 0, 0.5, 0.25], ["Al", "2b", 0, 0, 0.5], ["S", "8i", 0.2271, 0.2271, 0.3843]], "relaxed_in": "r²SCAN", "starting_structure": "a calculated one, made by putting other elements into a structure from the Materials Project or the Crystallography Open Database and relaxing it with the learned potential PET-OMat", "slab": {"atoms": 40, "thickness_A": 20.6, "surface_cell": {"a": 6.87, "b": 6.87, "gamma": 106.4}}}, "values": {"mean_surface_energy_J_per_m2": 0.52, "ionisation_energy_eV": [6.21, 6.23], "electron_affinity_eV": [4.41, 4.42], "ionisation_energy_hse06_eV": [6.7, 6.71], "electron_affinity_hse06_eV": [4.23, 4.24], "mean_tensile_surface_stress_averaged_over_directions_N_per_m": 0.3, "outer_atoms_move_out_from_slab_middle_A": [{"S": 0.15, "Ag": -0.46, "Al": -0.47}, {"S": 0.3}]}, "ground_state": {"method": "r²SCAN", "program": "dft", "energy_above_hull_meV_per_atom": 0, "magnetic_order": "none"}, "run_times": {"this_property": ["The learned potential PET-OMat, first guess at the structure, which DFT may not use (8 atoms): 10 s on 4 vCPUs (AMD EPYC).", "The learned potential PET-OMat, screening and relaxations of candidate slabs, 3 runs (at most 128 atoms): from 40 s (1 face) to 3.6 min (13 faces) on 16 vCPUs, summing to 5.3 min.", "r²SCAN single point, 4 runs (cell with vacuum): from 20 s (40 atoms, 9 k-points) to 42 s (64 atoms, 8 k-points) on 16 vCPUs (AMD EPYC), summing to 1.9 min.", "r²SCAN single point, 9 runs: from 6 s (8 atoms, 54 k-points) to 40 s (32 atoms, 16 k-points, cell with vacuum) on 4 vCPUs (AMD EPYC), summing to 3.0 min.", "r²SCAN relaxation in a fixed cell, 6 runs (cell with vacuum): from 13 s (32 atoms, 9 k-points, 3 steps) to 40 s (64 atoms, 6 k-points, 4 steps) on 16 vCPUs, summing to 2.5 min.", "r²SCAN single point with band energies, 3 runs (cell with vacuum): from 38 s (40 atoms, 9 k-points, bands at 13 k-points) to 81 s (64 atoms, 8 k-points, bands at 18 k-points) on 16 vCPUs (AMD EPYC), summing to 2.7 min.", "r²SCAN single point with band energies (8 atoms, 75 k-points, bands at 1 k-point): 6 s on 4 vCPUs (AMD EPYC).", "HSE06 single point with band energies (8 atoms, 75 k-points, bands at 2 k-points): 18 s on 16 vCPUs (AMD EPYC).", "HSE06 single point, 3 runs (cell with vacuum): from 1.8 min (24 atoms, 4 k-points) to 25 min (48 atoms, 3 k-points) on 16 vCPUs (AMD EPYC), summing to 31 min.", "Together these used 12 vCPU-hours.", "These runs were for 3 cuts of its faces together."]}}